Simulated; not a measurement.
{"formula": "TlPbNdBr6", "space_group": "P-31c", "property": "refractive index and optical absorption", "method": {"name": "r²SCAN+rVV10 by independent particles, moved to HSE06's gap, without excitons, local fields, phonons or spin–orbit coupling", "program": "Our DFT code (and our DFT code for the ground state's spin–orbit coupling)", "known_error": "We have no test with 4f electrons held in the core, and in our tests on 54 other crystals with direct gaps over 1.2 eV, it missed the refractive index measured below the gap by 3% on average."}, "notes": ["The 4f electrons of Nd are held in the core, so every transition from or to them is missing, and the real crystal can absorb light below these onsets.", "The onsets share the error of HSE06's gap. In our tests on ten halides of Tl or Pb, HSE06 without spin–orbit coupling missed the measured gap by 0.3 eV on average, either way.", "In our tests on five halides of Tl or Pb, HSE06's gap with the coupling was 0.4 to 1.0 eV narrower than the measured one.", "The remaining notes are on the crystal's structure and ground state.", "Nd is calculated as trivalent, with its 4f electrons held in the core, so their moment and levels are left out. Its PAW file is pslibrary's, regenerated with an added f projector that was set by agreement with VASP.", "The gap in r²SCAN+rVV10 is usually too narrow, but the 4f levels that are left out, above all Pr's and Tb's, can really lie inside a wide gap, and make the real one narrower still.", "With spin–orbit coupling a gap in r²SCAN+rVV10 is usually too narrow, so it needn't be nearer the real one than the gap without."], "values": {"refractive_index_at_long_wavelengths": 2.0, "electronic_permittivity": 3.99, "refractive_index_at_589_nm": 2.08, "refractive_index_at_589_nm_by_polarisation": {"across c": 2.09, "along c": 2.04}, "birefringence_at_long_wavelengths": 0.045, "birefringence_at_589_nm": 0.052, "abbe_number": 18, "onset_of_direct_absorption_at_1_per_μm_eV": 4.39, "onset_above_band_gap_eV": 0.14, "onset_of_direct_absorption_at_10_per_μm_eV": 4.63, "direct_absorption_at_589_nm_per_μm": 0, "efficiency_of_an_ideal_solar_cell_0.5_μm_thick_by_direct_absorption_percent": 0.0}, "structure": {"cell": {"a": 7.655, "c": 13.484}, "sites": [["Tl", "2b", 0, 0, 0], ["Pb", "2c", "1/3", "2/3", 0.25], ["Nd", "2d", "2/3", "1/3", 0.25], ["Br", "12i", 0.0121, 0.3714, 0.6261]], "relaxed_in": "r²SCAN+rVV10", "starting_structure": "a calculated one from the Alexandria database"}, "ground_state": {"method": "r²SCAN+rVV10", "program": "Our DFT code, and our DFT code for spin–orbit coupling", "energy_above_hull_meV_per_atom": 68, "magnetic_order_without_4f_moments": "none"}, "notes_on_the_results": {"notes": ["Every transition is moved up by 0.46 eV, which makes the least direct gap 4.36 eV, as in HSE06. The band gap in HSE06 is 4.25 eV, and without phonons nothing is absorbed between the two.", "The transition across r²SCAN+rVV10's least direct gap, at Γ, is allowed: its Kane energy 2|p|²/m is 2.04 eV, as a mean over polarisations (0.79 across c and 4.5 along c). That is summed over the 3 transitions within about 0.03 eV of the lowest.", "The polarisations' onsets lie close together: their spread, from where one reaches 1 per μm to where all do, is 0.03 eV.", "Up to 11 eV, the mean ε₂, smoothed by 0.1 eV, has peaks of 7.4 at 5.0 eV, 7.0 at 6.0 eV and 2.9 at 10.3 eV.", "The mean indices, the absorption, its onsets and the efficiency are from n and k averaged over the three principal polarisations, whose permittivities are the eigenvalues of the complex tensor. The electronic permittivity is the mean of those eigenvalues in the static limit, and so needn't be the mean index squared.", "Spin–orbit coupling, which is left out, narrows the least direct gap by an estimated 0.77 eV, and may move the onsets by as much. That estimate is from r²SCAN's gaps with and without the coupling, in our DFT code.", "The remaining notes are on the crystal's structure and ground state.", "The earlier builds can't add it with PAW files that hold 4f electrons in the core. The two runs' gaps are 3.10 eV with the coupling and 3.76 eV without it, and the gap that is given adds that change to the ground state's own."]}, "run_times": {"this_property": ["Our DFT code, HSE06 single point with band energies (18 atoms, 12 k-points, bands at 2 k-points): 2.9 min on 16 vCPUs (Intel Xeon).", "Our DFT code, r²SCAN+rVV10 single point with independent-particle optics (18 atoms, 48 k-points, 205 bands, k·p interpolation between the k-points): 2.7 min on 4 vCPUs (Intel Xeon).", "Our DFT code, r²SCAN+rVV10 single point with independent-particle optics (18 atoms, 48 k-points, 1 k-point for the optics, 63 empty bands): 66 s on 4 vCPUs (Intel Xeon).", "Together these used 61 vCPU-minutes."]}}